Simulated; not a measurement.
{"formula": "C10H8BrN3O2", "space_group": "P-1", "property": "electric field gradients and quadrupole couplings", "method": {"name": "r²SCAN+rVV10", "program": "dft", "known_error": "In our tests on 74 crystals, 83 quadrupole couplings of various elements lay typically 10% from the measured ones, and within 25% four times in five, though small ones can be far off."}, "notes": ["The gradients are for atoms at rest. Vzz is the tensor's principal value of largest size. A coupling is the size of eQVzz/h, for the isotope's tabulated quadrupole moment Q (Stone, IAEA, INDC(NDS)-0833, 2021). A site's number counts its element's sites in the structure's order.", "Our tests had no ²H, and no ¹⁴N in a molecule. Where water or a CH₃, NH₃ or NH₄ group turns, a measured coupling is an average, and can be far smaller.", "The remaining notes are on the crystal's structure and ground state.", "In a crystal of molecules, the gap in r²SCAN+rVV10 was typically 35 to 45% narrower than by G₀W₀ in our tests."], "caution": "Some of these results are doubtful; see the notes after them.", "values": {"sites": {"C1": {"Vzz_1e21_V_per_m2": 2.93, "asymmetry": 0.14}, "C2": {"Vzz_1e21_V_per_m2": 3.03, "asymmetry": 0.2}, "C3": {"Vzz_1e21_V_per_m2": 3.27, "asymmetry": 0.02}, "C4": {"Vzz_1e21_V_per_m2": 1.24, "asymmetry": 0.19}, "C5": {"Vzz_1e21_V_per_m2": -2.97, "asymmetry": 0.72}, "C6": {"Vzz_1e21_V_per_m2": -2.44, "asymmetry": 0.03}, "C7": {"Vzz_1e21_V_per_m2": 1.52, "asymmetry": 0.75}, "C8": {"Vzz_1e21_V_per_m2": 1.95, "asymmetry": 0.51}, "C9": {"Vzz_1e21_V_per_m2": 2.97, "asymmetry": 0.13}, "C10": {"Vzz_1e21_V_per_m2": 2.94, "asymmetry": 0.2}, "H1": {"Vzz_1e21_V_per_m2": 2.84, "asymmetry": 0.08, "isotope": "2H", "quadrupole_coupling_size_MHz": 0.196, "highest_NQR_line_MHz": 0.151}, "H2": {"Vzz_1e21_V_per_m2": 2.9, "asymmetry": 0.06, "isotope": "2H", "quadrupole_coupling_size_MHz": 0.201, "highest_NQR_line_MHz": 0.154}, "H3": {"Vzz_1e21_V_per_m2": 2.81, "asymmetry": 0.05, "isotope": "2H", "quadrupole_coupling_size_MHz": 0.194, "highest_NQR_line_MHz": 0.148}, "H4": {"Vzz_1e21_V_per_m2": 2.78, "asymmetry": 0.03, "isotope": "2H", "quadrupole_coupling_size_MHz": 0.192, "highest_NQR_line_MHz": 0.146}, "H5": {"Vzz_1e21_V_per_m2": 2.85, "asymmetry": 0.06, "isotope": "2H", "quadrupole_coupling_size_MHz": 0.197, "highest_NQR_line_MHz": 0.15}, "H6": {"Vzz_1e21_V_per_m2": 2.72, "asymmetry": 0.03, "isotope": "2H", "quadrupole_coupling_size_MHz": 0.188, "highest_NQR_line_MHz": 0.143}, "H7": {"Vzz_1e21_V_per_m2": 2.87, "asymmetry": 0.07, "isotope": "2H", "quadrupole_coupling_size_MHz": 0.198, "highest_NQR_line_MHz": 0.152}, "H8": {"Vzz_1e21_V_per_m2": 2.91, "asymmetry": 0.06, "isotope": "2H", "quadrupole_coupling_size_MHz": 0.201, "highest_NQR_line_MHz": 0.154}, "O1": {"Vzz_1e21_V_per_m2": -21.6, "asymmetry": 0.8, "isotope": "17O", "quadrupole_coupling_size_MHz": 13.4, "highest_NQR_line_MHz": 3.65}, "O2": {"Vzz_1e21_V_per_m2": -21.8, "asymmetry": 0.78, "isotope": "17O", "quadrupole_coupling_size_MHz": 13.5, "highest_NQR_line_MHz": 3.7}, "N1": {"Vzz_1e21_V_per_m2": -5.91, "asymmetry": 0.14, "isotope": "14N", "quadrupole_coupling_size_MHz": 2.92, "highest_NQR_line_MHz": 2.3}, "N2": {"Vzz_1e21_V_per_m2": -7.0, "asymmetry": 0.3, "isotope": "14N", "quadrupole_coupling_size_MHz": 3.46, "highest_NQR_line_MHz": 2.85}, "N3": {"Vzz_1e21_V_per_m2": -1.78, "asymmetry": 0.59, "isotope": "14N", "quadrupole_coupling_size_MHz": 0.879, "highest_NQR_line_MHz": 0.789}, "Br": {"Vzz_1e21_V_per_m2": 87.6, "asymmetry": 0.13, "Vzz_axis": "towards a neighbouring C", "isotope": "79Br", "quadrupole_coupling_size_MHz": 654, "highest_NQR_line_MHz": 328}}}, "structure": {"cell": {"a": 6.737, "b": 6.89, "c": 11.146, "alpha": 107.37, "beta": 94.34, "gamma": 91.09}, "sites": [["C", "2i", 0.0038, 0.1865, 0.417], ["C", "2i", 0.0159, 0.0287, 0.3063], ["C", "2i", 0.1762, 0.2785, 0.49], ["C", "2i", 0.1902, 0.5233, 0.2566], ["C", "2i", 0.2027, 0.9665, 0.2697], ["C", "2i", 0.2157, 0.5982, 0.1472], ["C", "2i", 0.2499, 0.8199, 0.0401], ["C", "2i", 0.2673, 0.6211, 0.9656], ["C", "2i", 0.3621, 0.2125, 0.4526], ["C", "2i", 0.3768, 0.056, 0.3416], ["H", "2i", 0.1164, 0.0457, 0.7516], ["H", "2i", 0.1416, 0.7626, 0.5546], ["H", "2i", 0.123, 0.6373, 0.3305], ["H", "2i", 0.0971, 0.3835, 0.2281], ["H", "2i", 0.1682, 0.401, 0.5768], ["H", "2i", 0.3346, 0.4876, 0.2947], ["H", "2i", 0.4802, 0.9975, 0.6899], ["H", "2i", 0.5042, 0.7164, 0.4894], ["O", "2i", 0.3207, 0.6779, 0.7793], ["O", "2i", 0.329, 0.3677, 0.7902], ["N", "2i", 0.2176, 0.8025, 0.1563], ["N", "2i", 0.2455, 0.4874, 0.0326], ["N", "2i", 0.3077, 0.5517, 0.8377], ["Br", "2i", 0.2564, 0.072, 0.0135]], "relaxed_in": "r²SCAN+rVV10", "starting_structure": "a measured one from the Crystallography Open Database"}, "ground_state": {"method": "r²SCAN+rVV10", "program": "dft", "energy_above_hull_meV_per_atom": 411, "magnetic_order": "none"}, "notes_on_the_results": {"notes": ["By Löwdin's projections, Br's p orbital along the axis of Vzz holds 1.09 electrons, and the two across it 1.91 each on average. These counts move charge from anions to cations, so they compare only between sites with like neighbours, and to about 0.03 electron. In our tests such counts followed large changes of a gradient, but not always those of about 10%.", "Where the asymmetry is near 1, Vzz's sign and axis say little.", "The remaining notes are on the crystal's structure and ground state.", "Its volume ends 5% smaller than in the measured structure from which it began. The calculation leaves out thermal and zero-point expansion."]}, "run_times": {"this_property": ["r²SCAN+rVV10 single point with electric field gradients (48 atoms, 90 k-points): 28 s on 16 vCPUs (AMD EPYC).", "r²SCAN+rVV10 single point (48 atoms, 90 k-points): 40 s on 16 vCPUs (AMD EPYC).", "Together these used 18 vCPU-minutes."]}}